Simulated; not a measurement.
{"formula": "VMoO5", "space_group": "P4/n", "property": "core-level binding energy in X-ray photoemission", "of": {"line": "Mo 3d5/2"}, "method": {"name": "r²SCAN+U (U = 1 eV on V and 2.7 eV on Mo) without the valence electrons' spin–orbit coupling, with a core electron taken out of one atom in a supercell of 56 atoms, and the valence electrons relaxed (ΔSCF)", "program": "dft", "known_error": "We have set no line with a U against a measurement. Without one, r²SCAN's own energies in crystals with a gap were usually too high, by up to 1.3 eV for a 1s line and 3.8 for others."}, "notes": ["The spins were started in the crystal's antiferromagnetic order.", "Counted from the valence band's top, an energy tells as much of that top as of the atom's charge, and a spectrum that is counted from the Fermi level would lie higher.", "The energies are the calculation's own, with no measured line to set their scale. In the supercell, the DFT code's search for a lower state of the electrons was off. Satellites, vibrations and surfaces are left out.", "The remaining notes are on the crystal's structure and ground state.", "A real form can lie above another if it is made at high pressure or temperature. DFT can also misrank two forms, as r²SCAN puts rutile above anatase, and hcp Co above bcc.", "r²SCAN+U+rVV10 can choose the wrong magnetic order, or give one to a crystal that really has none.", "A U can give moments to a compound with one d electron that really has none, as it does the metal SrVO₃, and VO₂, whose ions really pair."], "structure": {"origin_choice": 2, "cell": {"a": 6.552, "c": 4.127}, "sites": [["V", "2c", 0.25, 0.25, 0.3434], ["Mo", "2a", 0.25, 0.75, 0], ["O", "2c", 0.25, 0.25, 0.7325], ["O", "8g", 0.0367, 0.6911, 0.7563]], "relaxed_in": "r²SCAN+U+rVV10 (U = 1 eV on V and 2.7 eV on Mo)", "starting_structure": "a measured one from the Crystallography Open Database"}, "values": {"binding_energy_from_the_valence_band_top_eV": 231.34, "counted_from": "the valence band's top"}, "ground_state": {"method": "r²SCAN+U+rVV10", "program": "dft", "energy_above_hull_meV_per_atom": 21, "magnetic_order": "antiferromagnetic"}, "notes_on_the_results": {"notes": ["The same calculation in plain r²SCAN gives 231.47 eV.", "The hole leaves the supercell charged. The DFT code adds 0.45 eV for its periodic images, with the electrons' permittivity of 4.4 to 5.5 that it gives in PBEsol+U.", "The remaining notes are on the crystal's structure and ground state.", "The crystal lies 21 meV per atom above another structure of this formula, one from our own calculations in space group P4/n too but with its atoms arranged differently."]}, "run_times": {"this_property": ["r²SCAN+U single point (14 atoms, 64 k-points, spin-polarised): 13 s on 4 vCPUs (AMD EPYC).", "PBEsol+U DFPT permittivity and Born charges with their ground state (14 atoms, 128 k-points, 128-point k-mesh for the field's response in a reduced basis, spin-polarised): 2.8 min on 16 vCPUs (AMD EPYC).", "pydefect, image-charge correction: 2 s on 4 vCPUs (AMD EPYC).", "r²SCAN+U ΔSCF core-level binding energy from a ground state and a core-hole run (56 atoms, 16 k-points, spin-polarised): 1.7 min on 16 vCPUs (AMD EPYC).", "r²SCAN+U+rVV10 single point (14 atoms, 64 k-points, spin-polarised): 16 s on 4 vCPUs (AMD EPYC).", "r²SCAN single point (14 atoms, 64 k-points, spin-polarised): 18 s on 4 vCPUs (AMD EPYC).", "r²SCAN ΔSCF core-level binding energy from a ground state and a core-hole run (56 atoms, 16 k-points, spin-polarised): 1.9 min on 16 vCPUs (AMD EPYC).", "Together these used 1.8 vCPU-hours."]}}